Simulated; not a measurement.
{"formula": "Tl3BiSc2Te6", "space_group": "C2/m", "property": "electric field gradients and quadrupole couplings", "method": {"name": "r²SCAN+rVV10", "program": "dft", "known_error": "In our tests on 74 crystals, 83 quadrupole couplings of various elements lay typically 10% from the measured ones, and within 25% four times in five, though small ones can be far off."}, "notes": ["The gradients are for atoms at rest. Vzz is the tensor's principal value of largest size. A coupling is the size of eQVzz/h, for the isotope's tabulated quadrupole moment Q (Stone, IAEA, INDC(NDS)-0833, 2021, and for Bi arXiv:2503.19488). A site's number counts its element's sites in the structure's order. The gradients are calculated with harder PAW data than usual, which can change the gradients at elements other than Bi by about a tenth.", "Spin–orbit coupling is left out, which can move the gradients at and beside Tl, Bi and Te. In our tests it moved some heavy elements' by next to nothing, and Bi's in Bi₂Se₃ by over half.", "The remaining notes are on the crystal's structure and ground state.", "Without spin–orbit coupling, the gap in r²SCAN+rVV10 of a compound of Pb, Bi or Po can be far wider than the real one, as it is in PbTe and Bi₂Te₃.", "With spin–orbit coupling a gap in r²SCAN+rVV10 is usually too narrow, so it needn't be nearer the real one than the gap without."], "caution": "Some of these results are doubtful; see the notes after them.", "structure": {"cell": {"a": 7.511, "b": 13.003, "c": 8.353, "beta": 107.42}, "sites": [["Tl", "2a", 0, 0, 0], ["Tl", "4g", 0, 0.3395, 0], ["Bi", "2d", 0, 0.5, 0.5], ["Sc", "4h", 0, 0.1679, 0.5], ["Te", "4i", 0.2187, 0, 0.707], ["Te", "8j", 0.2453, 0.3252, 0.7111]], "relaxed_in": "r²SCAN+rVV10", "starting_structure": "a calculated one from the Alexandria database"}, "values": {"sites": {"Tl1": {"Vzz_1e21_V_per_m2": -7.41, "asymmetry": 0.36}, "Tl2": {"Vzz_1e21_V_per_m2": -4.75, "asymmetry": 0.72}, "Bi": {"Vzz_1e21_V_per_m2": -10.4, "asymmetry": 0.2, "Vzz_axis": "at 54° to its shortest bond (to Te)", "isotope": "209Bi", "quadrupole_coupling_size_MHz": 107, "highest_NQR_line_MHz": 17.7}, "Sc": {"Vzz_1e21_V_per_m2": -0.154, "asymmetry": 0.8, "isotope": "45Sc", "quadrupole_coupling_size_MHz": 0.818, "highest_NQR_line_MHz": 0.163}, "Te1": {"Vzz_1e21_V_per_m2": 19.7, "asymmetry": 0.19}, "Te2": {"Vzz_1e21_V_per_m2": 19.7, "asymmetry": 0.17}}}, "ground_state": {"method": "r²SCAN+rVV10", "program": "dft", "energy_above_hull_meV_per_atom": 6, "magnetic_order": "none"}, "notes_on_the_results": {"notes": ["By Löwdin's projections, Bi's p orbital along the axis of Vzz holds 0.86 electrons, and the two across it 0.83 each on average. These counts move charge from anions to cations, so they compare only between sites with like neighbours, and to about 0.03 electron. In our tests an imbalance of under 0.2 electron followed the gradient poorly.", "Where the asymmetry is near 1, Vzz's sign and axis say little.", "The remaining notes are on the crystal's structure and ground state.", "Spin–orbit coupling takes the ground state's density of states at the Fermi level from 0.00 to 0.04 per eV per atom."]}, "run_times": {"this_property": ["r²SCAN+rVV10 single point with electric field gradients (12 atoms, 100 k-points, 800 eV cutoff): 45 s on 16 vCPUs (Intel Xeon).", "r²SCAN+rVV10 single point (12 atoms, 100 k-points): 27 s on 16 vCPUs (Intel Xeon).", "Together these used 19 vCPU-minutes."]}}